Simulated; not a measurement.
{"formula": "BaSn3S4", "space_group": "Cmcm", "property": "effective masses", "method": {"name": "r²SCAN+rVV10 without spin–orbit coupling or phonons, as the bare bands' conductivity masses, averaged over each edge's carriers at 300 K", "program": "The DFT code and BoltzTraP2 26.3.1"}, "notes": ["A carrier's mass is the harmonic mean over directions.", "The distance to the next band is the least at one k-point, among the states within 0.1 eV of the edge.", "Coordinates of k are in the reciprocal axes of the conventional cell."], "caution": "Some of these results are doubtful; see the notes after them.", "values": {"electron_mass_mₑ": 0.3, "electron_masses_by_direction_mₑ": {"along b": 0.2, "along a": 0.24, "along c": 1.0}, "electron_density_of_states_mass_mₑ": 0.35, "effective_density_of_conduction_states_at_300_K_per_cm3": 5.2e+18, "conduction_bottom_at": "zone-boundary point k = (1, 0, 0)", "distance_to_the_next_conduction_band_eV": 0.2, "hole_mass_mₑ": 0.23, "hole_masses_by_direction_mₑ": {"along c": 0.13, "along a": 0.28, "along b": 0.54}, "hole_density_of_states_mass_mₑ": 0.26, "effective_density_of_valence_states_at_300_K_per_cm3": 3.3e+18, "valence_top_at": "zone-boundary point k = (1, 0, 0)", "distance_to_the_next_valence_band_eV": 0.41}, "structure": {"cell": {"a": 9.304, "b": 8.167, "c": 11.804}, "sites": [["Ba", "4c", 0, 0.1873, 0.25], ["Sn", "4c", 0, 0.7292, 0.25], ["Sn", "8e", 0.2989, 0, 0], ["S", "8f", 0, 0.2778, 0.5061], ["S", "8g", 0.1969, 0.5101, 0.25]], "relaxed_in": "r²SCAN+rVV10", "starting_structure": "a calculated one from the Open Quantum Materials Database"}, "ground_state": {"method": "r²SCAN+rVV10", "program": "dft", "energy_above_hull_meV_per_atom": 60, "magnetic_order": "none"}, "notes_on_the_results": {"notes": ["The gap of these bands, 0.25 eV, is well under HSE06's with spin–orbit coupling, 0.57, so a light band's mass is probably too light.", "The remaining notes are on the crystal's structure and ground state.", "Another structure of this formula, one from the Materials Project in space group Pm, lies 17 meV per atom below the crystal.", "In r²SCAN+rVV10, a gap as narrow as this crystal's is often half the real one, or less."], "on_the_method": {"known_error": "These bands' gap is far from HSE06's, which our tests don't cover, and a light band's mass can then be off by a factor of two or more."}}, "run_times": {"this_property": ["r²SCAN+rVV10 single point with band energies, 6 runs (16 atoms, 48 k-points): from 8 s (bands at 32 k-points) to 29 s (bands at 249 k-points) on 16 vCPUs (AMD EPYC), summing to 2.2 min.", "BoltzTraP2, band interpolation and Boltzmann transport (16 atoms, 4 bands, 587 irreducible k-points): 12 s on 4 vCPUs (AMD EPYC).", "Together these used 36 vCPU-minutes."]}}